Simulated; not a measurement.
{"formula": "Ca3Ni3In", "space_group": "Cmcm", "property": "Bader charges", "method": {"name": "r²SCAN, with Bader's analysis of the density", "program": "our DFT code", "known_error": "In our tests on over 100 crystals, our DFT code's and VASP's mean charges of an element differed by 0.01 e in the median, and by about 0.3 e at most, in perchlorates, where our DFT code's match a calculation with all the electrons."}, "notes": ["Sites are numbered by element in the order of the structure's list, and are given only where an element's atoms differ by 0.05 e or more.", "A Bader charge is not an oxidation state: in a salt it's usually smaller, and in an alloy it also counts how the atoms share the space.", "Our own script averages the atoms' charges, and gives any maximum of the density on a bond between two like atoms of a non-metal or metalloid to those atoms.", "Electrons between the atoms, as in an electride, count as an atom's unless the density has a maximum there."], "values": {"mean_charges_e": {"Ca": 1.29, "Ni": -1.11, "In": -0.54}, "charges_of_unlike_sites_e": {"Ni1": -1.33, "Ni2": -1.0}, "mean_basin_volumes_Å3": {"Ca": 15.1, "Ni": 24.6, "In": 28.4}}, "structure": {"cell": {"a": 4.265, "b": 10.434, "c": 13.269}, "sites": [["Ca", "4c", 0, 0.0002, 0.25], ["Ca", "8f", 0, 0.2857, 0.107], ["Ni", "4c", 0, 0.6844, 0.25], ["Ni", "8f", 0, 0.4218, 0.5951], ["In", "4a", 0, 0, 0]], "relaxed_in": "r²SCAN", "starting_structure": "a calculated one from the Alexandria database"}, "ground_state": {"method": "r²SCAN", "program": "our DFT code", "energy_above_hull_meV_per_atom": 57, "magnetic_order": "none"}, "run_times": {"this_property": ["Our DFT code, r²SCAN single point with Bader charges (14 atoms, 324 k-points): 21 s on 16 vCPUs (AMD EPYC)."]}}